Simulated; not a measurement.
{"formula": "C11H19NO4", "space_group": "P1", "property": "effective masses", "method": {"name": "r²SCAN+rVV10 without spin–orbit coupling or phonons, as the bare bands' conductivity masses, averaged over each edge's carriers at 300 K", "program": "The DFT code and BoltzTraP2 26.3.1"}, "notes": ["A carrier's mass is the harmonic mean over directions.", "The distance to the next band is the least at one k-point, among the states within 0.1 eV of the edge.", "Values are capped at 50 mₑ. A heavier mass is only rough, and the interpolation's noise can make it far too light.", "Coordinates of k are in the reciprocal axes of the conventional cell.", "The remaining notes are on the crystal's structure and ground state.", "In a crystal of molecules, the gap in r²SCAN+rVV10 was typically 35 to 45% narrower than by G₀W₀ in our tests."], "values": {"electron_mass_mₑ": 5.1, "electron_masses_by_direction_mₑ": {"at 16° from a": 2.3, "at 21° from the normal to the ac plane": 7.2, "at 5° from the normal to the ab plane": "over 50"}, "electron_density_of_states_mass_mₑ": 5.7, "effective_density_of_conduction_states_at_300_K_per_cm3": 3.4e+20, "conduction_bottom_at": "zone-boundary point k = (0.5, 0, 0)", "distance_to_the_next_conduction_band_eV": 0.74, "hole_mass_mₑ": 15, "hole_masses_by_direction_mₑ": {"at 9° from b": 7.3, "at 5° from the normal to the ab plane": 22, "at 14° from a": 42}, "hole_density_of_states_mass_mₑ": 14, "effective_density_of_valence_states_at_300_K_per_cm3": 1.3e+21, "valence_top_at": "zone-boundary point k = (0.5, 0.5, 0.5)", "distance_to_the_next_valence_band_eV": 0.56}, "structure": {"cell": {"a": 5.721, "b": 6.582, "c": 8.276, "alpha": 70.68, "beta": 76.67, "gamma": 84.23}, "sites": [["C", "1a", 0, 0, 0], ["C", "1a", 0.0357, 0.0857, 0.6896], ["C", "1a", 0.0961, 0.2884, 0.1036], ["C", "1a", 0.1862, 0.053, 0.8271], ["C", "1a", 0.248, 0.6389, 0.4091], ["C", "1a", 0.5156, 0.6085, 0.4057], ["C", "1a", 0.6037, 0.3791, 0.4193], ["C", "1a", 0.5743, 0.6797, 0.5484], ["C", "1a", 0.6574, 0.7547, 0.0862], ["C", "1a", 0.8566, 0.9057, 0.779], ["C", "1a", 0.9024, 0.2009, 0.0512], ["H", "1a", 0.0726, 0.8872, 0.1077], ["H", "1a", 0.1386, 0.0786, 0.563], ["H", "1a", 0.153, 0.5543, 0.5419], ["H", "1a", 0.1952, 0.5706, 0.32], ["H", "1a", 0.2902, 0.1927, 0.8077], ["H", "1a", 0.1951, 0.8093, 0.3772], ["H", "1a", 0.3101, 0.9152, 0.8283], ["H", "1a", 0.2926, 0.5333, 0.0374], ["H", "1a", 0.5326, 0.2733, 0.5511], ["H", "1a", 0.4807, 0.5818, 0.6774], ["H", "1a", 0.5408, 0.3239, 0.3268], ["H", "1a", 0.5173, 0.8479, 0.5298], ["H", "1a", 0.6902, 0.9374, 0.7314], ["H", "1a", 0.7995, 0.367, 0.3966], ["H", "1a", 0.767, 0.6657, 0.5434], ["H", "1a", 0.7526, 0.1541, 0.1635], ["H", "1a", 0.8372, 0.3234, 0.9444], ["H", "1a", 0.9345, 0.7516, 0.7656], ["H", "1a", 0.9398, 0.2415, 0.6674], ["O", "1a", 0.1563, 0.4884, 0.0024], ["O", "1a", 0.1935, 0.1863, 0.2231], ["O", "1a", 0.534, 0.6383, 0.0511], ["O", "1a", 0.6568, 0.7591, 0.2465], ["N", "1a", 0.8118, 0.8964, 0.9627]], "relaxed_in": "r²SCAN+rVV10", "starting_structure": "a measured one from the Crystallography Open Database"}, "ground_state": {"method": "r²SCAN+rVV10", "program": "dft", "energy_above_hull_meV_per_atom": 112, "magnetic_order": "none"}, "notes_on_the_results": {"notes": ["Electrons, whose edge lies at the zone-boundary point k = (0.5, 0, 0): 2.33 mₑ at 16° from a, 7.23 at 21° from the normal to the ac plane and 51 at 5° from the normal to the ab plane, with a harmonic mean of 5.11. Their density-of-states mass, with all bands and valleys, is 5.67 mₑ. At the edge's own wavevector, the next band lies 1.11 eV higher. Among the states within 0.1 eV of the edge, that vertical distance falls to about 0.74 eV.", "The remaining notes are on the crystal's structure and ground state.", "Its volume ends 10% smaller than in the measured structure from which it began. The calculation leaves out thermal and zero-point expansion."], "on_the_method": {"known_error": "We have no test on crystals of molecules or on bands as narrow as its electrons' and holes', whose masses depend strongly on the functional, and whose real carriers often hop as small polarons."}}, "run_times": {"this_property": ["r²SCAN+rVV10 single point with band energies, 4 runs (35 atoms, 36 k-points): from 15 s (bands at 106 k-points) to 28 s (bands at 320 k-points) on 16 vCPUs (AMD EPYC), summing to 87 s.", "BoltzTraP2, band interpolation and Boltzmann transport (35 atoms, 2 bands, 354 irreducible k-points): 3 s on 4 vCPUs (AMD EPYC).", "Together these used 23 vCPU-minutes."]}}